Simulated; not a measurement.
{"title": "K dissolved in NbSi₂", "series": ["Guests in NbSi₂, on the Nb site", "Guests in NbSi₂, on the Si site", "K in silicides, on a metal's site", "K in silicides, on a non-metal's site"], "method": "Plane-wave PAW DFT in our DFT code, in a neutral periodic cell of the ideal crystal, of fixed size, at 0 K, with no zero-point energy or spin–orbit coupling. The learned potential PET-OMat-S 1.0 proposed starting structures, and gives none of the values. r²SCAN relaxed them with quicker settings: a 2×2×2 k-mesh, a smearing of 0.2 eV, coarser grids, larger cores for a host's late metals, and plane waves that fade out around 390 eV. r²SCAN's energies are single points at those structures, on a 5×5×5 mesh (interpolated from a coarser one) with that cutoff at 390 eV and a search for lower electronic and magnetic states, and are extrapolated from a smearing of 0.1 eV to none. PBEsol, RPBE and optB86b-vdW gave single points on the coarse mesh, with spin only where r²SCAN has moments and with those structures stretched to each one's own lattice, and take r²SCAN's correction for the mesh.", "definitions": "A solution energy is that of putting one guest atom in the crystal, and is positive where that costs energy. The guest comes from body-centred cubic K. A removed host atom goes to a reservoir at either of two limits. Each is where the host meets that pure element (body-centred cubic Nb; diamond-cubic Si) or, if that comes first, where the other element's vacancies cost nothing. Each method has its own limits, which are named as in r²SCAN. These are outer bounds, which ignore antisites, the host's other compounds and any that the guest would form. A relaxation volume is by how much the defect would swell the crystal at a fixed shape (which the bulk modulus also assumes), from the cell's pressure. The strain energy is roughly what that swelling would take off the solution energy, and hasn't been taken off. A route's highest saddle includes the making of any vacancy, and so is its activation energy in equilibrium, along its easiest direction. Routes and sites that aren't listed aren't compared, and may be lower.", "known_errors": "These solution energies haven't been checked against measurements. In compounds, activation energies were on average 51% off the measured ones, and 9 of 10 were too high. That misses our mark for the values. In tests, a final mesh 1.6 times as dense moved 9 solution energies by 0.03 eV on average (0.9% of their size, and 0.06 eV at most). Cells of twice the size moved 15 solution energies by 0.05 eV on average (1.4% of their size, and 0.19 eV at most). VASP in our DFT code's place moved 9 solution energies by 0.01 eV on average (0.3% of their size, and 0.03 eV at most).", "host": {"name": "NbSi₂", "structure": "CrSi₂ type", "space_group": "P6_222 (180)", "r²SCAN lattice constants, Å": [4.795, 4.795, 6.582], "r²SCAN bulk modulus, GPa": 185, "supercell": "162 sites, at least 13.16 Å from their images", "formation energy, eV per atom": {"r²SCAN": -0.54, "PBEsol": -0.66, "RPBE": -0.53, "optB86b-vdW": -0.53}, "r²SCAN mean Bader charges, e": {"Nb": 0.9, "Si": -0.45}, "r²SCAN chemical potentials, in eV from the pure elements'": {"Nb-rich": {"Nb": 0.0, "Si": -0.8}, "Si-rich": {"Nb": -1.61, "Si": 0.0}}}, "sites": {"on the Nb site": {"solution energy, eV": {"against pure Nb": {"r²SCAN": 7.41, "PBEsol": 6.93, "RPBE": 7.17, "optB86b-vdW": 6.57}, "Nb-rich": {"r²SCAN": 7.41, "PBEsol": 6.93, "RPBE": 7.17, "optB86b-vdW": 6.57}, "Si-rich": {"r²SCAN": 5.81, "PBEsol": 4.95, "RPBE": 5.59, "optB86b-vdW": 4.98}}, "agreement": "r²SCAN, PBEsol, RPBE and optB86b-vdW put its value against pure Nb from 6.57 to 7.41 eV, a spread of 11% of r²SCAN's value.", "in r²SCAN": {"guest's nearest atoms' distances, Å": {"Si": [2.71, 2.71, 2.71, 2.71, 2.86, 2.86, 2.86, 2.86, 2.94, 2.94], "Nb": [3.28, 3.28, 3.28, 3.29]}, "guest's Bader charge, e": 0.47, "guest's Bader volume, Å³": 12.5, "guest's moment, μB": 0.0, "relaxation volume, Å³": 14.9, "those distances in the perfect crystal, Å": {"Si": [2.61, 2.61, 2.61, 2.61, 2.74, 2.74, 2.74, 2.74, 2.84, 2.84], "Nb": [3.25, 3.25, 3.25, 3.25]}, "guest's distance from the site, Å": 0.0, "largest move of a host atom, Å": 0.14, "strain energy of the fixed cell, eV": 0.05, "atoms around the guest (x y z from it, Å)": "Si 1.22 0.67 2.33; Si -1.22 -0.67 2.33; Si 1.22 -0.66 -2.33; Si -1.23 0.67 -2.32; Si 2.50 -1.39 0.05; Si -2.50 1.39 0.05; Si 2.50 1.39 -0.05; Si -2.50 -1.39 -0.05; Si 0.00 -2.94 0.00; Si 0.00 2.94 0.00; Nb -1.21 -2.09 -2.23; Nb 1.20 -2.09 2.23; Nb 1.20 2.09 -2.23; Nb -1.21 2.09 2.23"}}, "on the Si site": {"solution energy, eV": {"against pure Si": {"r²SCAN": 6.34, "PBEsol": 6.38, "RPBE": 6.46, "optB86b-vdW": 5.89}, "Nb-rich": {"r²SCAN": 5.54, "PBEsol": 5.39, "RPBE": 5.67, "optB86b-vdW": 5.09}, "Si-rich": {"r²SCAN": 6.34, "PBEsol": 6.38, "RPBE": 6.46, "optB86b-vdW": 5.89}}, "agreement": "r²SCAN, PBEsol, RPBE and optB86b-vdW put its value against pure Si from 5.89 to 6.46 eV, a spread of 9% of r²SCAN's value.", "in r²SCAN": {"guest's nearest atoms' distances, Å": {"Nb": [2.77, 2.79, 2.84, 2.84, 3.02], "Si": [2.78, 2.79, 2.83, 2.9, 2.9, 3.11, 3.11, 3.3, 3.3]}, "guest's Bader charge, e": 0.47, "guest's Bader volume, Å³": 12.6, "guest's moment, μB": 0.0, "relaxation volume, Å³": 15.0, "those distances in the perfect crystal, Å": {"Si": [2.56, 2.56, 2.63, 2.84, 2.84, 3.16, 3.16], "Nb": [2.61, 2.61, 2.74, 2.74, 2.84]}, "guest's distance from the site, Å": 0.04, "largest move of a host atom, Å": 0.25, "strain energy of the fixed cell, eV": 0.05, "atoms around the guest (x y z from it, Å)": "Nb 1.36 -0.70 2.32; Si -1.25 0.78 2.36; Nb 0.07 1.52 -2.33; Si 0.05 -1.46 -2.38; Si -2.45 -1.42 -0.01; Nb -2.42 1.49 0.01; Nb 0.08 -2.84 -0.03; Si 0.17 2.89 -0.05; Si 2.59 -1.30 0.03; Nb 2.62 1.51 -0.01; Si -1.08 -1.96 2.15; Si -2.24 0.04 -2.17; Si 1.28 2.13 2.16; Si 2.48 0.04 -2.18"}}}, "compared": {"Nb-rich": {"lowest of these sites": {"r²SCAN": "Si site", "PBEsol": "Si site", "RPBE": "Si site", "optB86b-vdW": "Si site"}, "each route's highest saddle over the guest on its lowest site, or in a pair with a vacancy where that lies lower, eV": {"by Si vacancies": {"r²SCAN": 2.27, "PBEsol": 2.34, "RPBE": 2.18, "optB86b-vdW": 2.21}}, "such a pair's depth under the lowest site, with its vacancy paid for and with no clusters, eV": {"on Si sites": {"r²SCAN": 0.55, "PBEsol": 0.25, "RPBE": 0.45, "optB86b-vdW": 0.28}}}, "Si-rich": {"lowest of these sites": {"r²SCAN": "Nb site", "PBEsol": "Nb site", "RPBE": "Nb site", "optB86b-vdW": "Nb site"}, "each route's highest saddle over the guest on its lowest site, eV": {"by Si vacancies": {"r²SCAN": 3.06, "PBEsol": 4.5, "RPBE": 3.39, "optB86b-vdW": 3.63}}}}, "run_times": ["r²SCAN relaxation of the perfect supercell, in our DFT code (162 atoms): 75 s on 16 vCPUs (AMD EPYC).", "r²SCAN single points at the full cutoff, on the fine mesh with a search for lower electronic states, and on the coarse mesh, in our DFT code, 3 runs (162 atoms): 31 to 38 s each on one H100.", "single points in PBEsol, RPBE, optB86b-vdW, in our DFT code, 3 runs (162 atoms): 11 to 15 s each on one H100.", "relaxations of a reference crystal or molecule in each functional, in our DFT code, 8 runs (1 to 9 atoms): 5 to 38 s each on 8 vCPUs (AMD EPYC).", "a search for single sites' forms with the learned potential PET-OMat-S 1.0, which only proposes structures, 2 runs (162 atoms): 79 to 82 s each on 4 vCPUs (AMD EPYC).", "r²SCAN relaxations of one site, in our DFT code, 2 runs (162 atoms): 137 to 147 s each on 8 vCPUs (AMD EPYC 9755)."]}